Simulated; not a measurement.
{"material": "amorphous Zr₀.₆La₀.₄O₁.₈ on Si", "family": "amorphous insulators on silicon, germanium and other cubic channels", "design": {"channel": "Si", "host": "Zr", "guest": "La", "share": 0.4, "nitrogen": 0}, "what": "band alignment of amorphous Zr₀.₆La₀.₄O₁.₈ and Si(001), as the mean of 10 stacks", "method": "A stack is periodic, with two abrupt interfaces on Si(001), and has no native oxide, interlayer, hydrogen or fixed charge. The insulator has just enough extra anions to take the electrons of the faces' cut bonds. The insulator was melted and quenched between the faces by the learned potential PET-MAD, with every mass set to 25 u, under restraints that keep the channel whole, its back bonds free of anions, the anions apart and the film unpolarised. Then r²SCAN relaxed it for up to about eight steps at one k-point, with the channel's inner planes held, and lined up the two sides by the potentials at their atoms. The insulator's edges are medians over 6 cells of the glass alone, which PET-MAD quenched and r²SCAN relaxed. They are from PBE0 with 1/ε∞ of exact exchange, in one snapshot of PET-MAD's zero-point and 300 K vibrations. The channel's edges are HSE06's at r²SCAN's lattice, with the valence edge raised as spin–orbit coupling raises r²SCAN's. The code is our DFT code, but for the channel's lattice and spin–orbit shift and the glass's ε∞, which are VASP's. The optical permittivity is from r²SCAN in VASP.", "check_against_measurements": {"summary": "This method failed its check, against internal photoemission from one group on 12 channels and photoemission from seven groups on silicon. Between channels, a change in the insulator's conduction edge over the channel's valence edge was 0.68 eV off (root mean square), where 0.5 was allowed and predicting no change gives 0.70. A change of insulator was 0.69 eV off for electrons, against 0.64, and 0.87 for holes, against 0.92. Without silica, both were about twice as far off as predicting no change. Against internal photoemission, the conduction edges of insulators other than silica lay 0.5 eV too low on silicon, on average, and 0.5 eV too high on germanium. Barriers for holes were 0.7 eV too high on average, and Al₂O₃'s and HfO₂'s on silicon 0.9 to 2.3 eV too high. Nine of the alloy channels weren't compared, SiGe among them. The channel's gap, which the barrier for electrons subtracts, is unchecked, as are the density, the permittivity and the bonds.", "properties": {}}, "caveats": ["The potential feels no long-range field, and it sets where the ions near the interface end up, and so the interface's dipole. Melting eight pairs again in r²SCAN moved their mean barriers by up to 0.7 eV, and the standard errors leave that out.", "A stack has a gap if r²SCAN gives it over 0.3 eV at its one k-point. The others are averaged in, and the mean is unsound if they are the majority.", "By our own rule, a cell is partly crystallised if its cations' strongest Bragg peak is over half a perfect crystal's. Glassy ones have 0.15 to 0.4 of it, and some lie between.", "The hybrid's gaps of these glasses can miss those of real films by about 2 eV either way. Silica's is 9.9 eV against a measured 8.9 (Afanas'ev and Stesmans, 2000)."], "why_null": "On silicon, melts by this potential put the conduction edges of Al₂O₃, AlN and ZrO₂ 0.9 to 1.7 eV below those from internal photoemission, so such melts' barriers are left null where the cations are mostly Al or mostly Zr.", "against_photoemission": "This very pair wasn't compared. In the check's ZrO₂ on Si, the insulator's conduction edge over the channel's valence edge is 0.57 eV below the median of 3 series of measurements (whose values span 1.0 eV), and the barrier for holes is 0.30 eV above the median of 3 series of measurements (whose values span 0.6 eV). This design may miss by another amount.", "percent_of_stacks_with_a_gap": 100.0, "channel_gap_ev": 1.117, "values": {"electron_barrier_ev": null, "hole_barrier_ev": null, "insulator_gap_ev": 5.531, "density_g_cm3": 5.689, "optical_permittivity": 4.387}, "standard_errors_of_sampling": {"electron_barrier_ev": null, "hole_barrier_ev": null, "insulator_gap_ev": 0.113, "density_g_cm3": 0.068, "optical_permittivity": 0.046}, "standard_deviation_between_stacks_ev": 0.295, "with_the_glass_edges_from": {"r2scan": {"electron_barrier_ev": null, "hole_barrier_ev": null}, "hse06": {"electron_barrier_ev": null, "hole_barrier_ev": null}, "dielectric_dependent_pbe0_at_rest": {"electron_barrier_ev": null, "hole_barrier_ev": null}}, "partly_crystallised_but_counted_with_the_rest": {"stacks": "0 of 10", "cells_of_the_glass": "0 of 6"}, "definitions": "The barrier for holes is the channel's valence edge less the insulator's, and that for electrons is the insulator's conduction edge less the channel's. By our own rule, the glass's valence edge passes over one filled level for every 20 anions, which in oxides usually puts it 0.2 to 0.7 eV under the highest, and with nitrogen can put it further. Its conduction edge passes over up to as many empty levels that are spread over fewer than ten atoms.", "run_times": ["r²SCAN and HSE06 on the channel's crystal in our DFT code (8 atoms): 26 s on 16 vCPUs (Intel Xeon).", "melt, quench and vibrations of the glass with PET-MAD, 6 runs (98 atoms): 708 to 824 s each on 4 vCPUs (Intel Xeon).", "r²SCAN relaxation of the glass in our DFT code, 6 runs (98 atoms): 171 to 575 s each on 16 vCPUs (AMD EPYC, Intel Xeon).", "levels of the glass in our DFT code, once with HSE06 and twice with dielectric-dependent PBE0, 6 runs (98 atoms): 228 to 655 s each on 16 vCPUs (AMD EPYC, Intel Xeon).", "melt and quench of the insulator on the channel with PET-MAD, 10 runs (216 atoms): 829 to 1,360 s each on 16 vCPUs (AMD EPYC, Intel Xeon).", "r²SCAN relaxation of the stack in our DFT code, 10 runs (216 atoms): 120 to 370 s each on 16 vCPUs (AMD EPYC, Intel Xeon)."]}